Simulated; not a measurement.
{"formula": "Bi2Te3", "space_group": "R-3m", "property": "point defect", "of": {"defect": "O on Te's site", "site": ["Te", "6c", 0, 0, 0.2141]}, "method": {"name": "HSE06 supercell at one k-point, with the atoms relaxed from where r²SCAN+rVV10 left them after a search in PBEsol, and corrected for its size, with r²SCAN+rVV10's changes of energy in a larger supercell of 95 atoms", "program": "VASP 6.6.1, with our DFT code for the band gap and the permittivities, and pydefect 0.10.1 for the correction", "known_error": "This sort of defect wasn't checked systematically, but donors' levels deeper than 0.1 eV were 0.3 eV from measured ones on average, and anion vacancies' 0.5 eV; those tests had no larger supercell and no relaxation in the hybrid."}, "notes": ["An electron that might trap itself beside it wasn't sought. Only the nearest neighbours are listed, so longer bonds may be left out. An element's sites are numbered in the order in which the structure lists them.", "The remaining notes are on the crystal's structure and ground state.", "The ground state's two gaps alone don't show whether spin–orbit coupling has inverted the bands.", "Without spin–orbit coupling, the gap in r²SCAN+rVV10 of a compound of Pb, Bi or Po can be far wider than the real one, as it is in PbTe and Bi₂Te₃.", "With spin–orbit coupling a gap in r²SCAN+rVV10 is usually too narrow, unless the bands are inverted, so it needn't be nearer the real one than the gap without."], "caution": "The crystal's structure or ground state is in some doubt; see the notes after the results.", "values": {"host_band_gap_eV": 0.87, "stable_charges": [0], "transition_levels": []}, "structure": {"cell": {"a": 4.393, "c": 31.468}, "sites": [["Bi", "6c", 0, 0, 0.3982], ["Te", "3a", 0, 0, 0], ["Te", "6c", 0, 0, 0.2141]], "relaxed_in": "r²SCAN+rVV10", "starting_structure": "a measured one from the Crystallography Open Database"}, "ground_state": {"method": "r²SCAN+rVV10", "program": "our DFT code", "energy_above_hull_meV_per_atom": 0, "magnetic_order": "none"}, "notes_on_the_results": {"notes": ["Charges from +2 to −2 were calculated, in a supercell of 50 atoms whose images lie 11.6 Å apart. There, at one mean-value k-point, away from Γ, VASP relaxed 41 defect structures with PBEsol, and then, with r²SCAN+rVV10, the best at each charge that the defect held. A relaxation stops, often at its first step in the second functional, once it is predicted to gain under 4 meV more in the first or 8 meV in the second, and that gain is counted. One that runs out of steps may have up to 50 meV left. The size correction (after Kumagai and Oba) uses a static permittivity of 23 to 101 by axis. Each of two sites of Te had its own search through the charges. The numbers here are for the site Te2, on which the defect costs least in r²SCAN+rVV10, to within 0.1 eV, in mid-gap.", "VASP then relaxed the perfect cell and two of the defect's structures in HSE06, on the same lattice but without dispersion forces. The perfect cell's atoms moved by up to 0.04 Å, which gained 0.05 eV, and the defect's structures were given the same moves beforehand. The valence-band top is the perfect cell's highest level, moved by r²SCAN's step from its k-point to the true top. The gap of 0.87 eV is HSE06's by our DFT code on r²SCAN's structure, plus the 0.01 eV by which relaxing widened it at the cell's k-point. These values leave out spin–orbit coupling, which narrows the ground state's gap by 0.63 eV.", "With r²SCAN+rVV10, VASP also relaxed the states that are stable or nearly so in a larger supercell, of 95 atoms whose images lie 15.2 Å apart, and corrected them likewise. That changed their energies by −0.07 eV at 0. HSE06 wasn't run in that cell, and its energies at those charges are given the same changes.", "The defect is neutral at every Fermi level, with no level found in the gap. No positive state was found to be stable in the gap (though the crossing (+2/0) lies only 0.23 eV inside the valence band). No negative state was found to be stable in the gap.", "Counting from the valence-band top, the study from r²SCAN+rVV10's energies, in HSE06's gap of 0.86 eV on r²SCAN's structure, has no level in the gap.", "At a charge of 0, it has 3 Bi at 2.29 to 2.33 Å, where Te had 3 Bi at 3.05 Å, and lies 1.2 Å off the site.", "At a charge of +2 it can rearrange, but the best such structure that was found misses being stable by 0.47 eV where it comes nearest: it has 1 Te at 1.99 Å and 2 Bi at 2.37 to 2.50 Å, where Te had 3 Bi at 3.05 Å, and lies 2.4 Å off the site.", "The defect's own relaxation in HSE06 gained 0.02 eV at +2 and 0.01 eV at 0.", "The levels on the other site are only for information, and are from r²SCAN+rVV10's energies in the first supercell, counted from HSE06's valence-band top. On Te1 it costs 0.15 eV more in mid-gap, and has (0/−2) unsettled at 0.67 eV. So a lower state on another site may have been missed.", "The remaining notes are on the crystal's structure and ground state.", "Learned potentials relaxed some other structures of this formula and put them higher, and DFT didn't calculate them, so one may still be lower."]}, "run_times": {"this_property": ["Our DFT code, r²SCAN single point, 2 runs (5 atoms): 4 s (64 k-points) and 5 s (338 k-points) on 4 vCPUs (AMD EPYC).", "Our DFT code, r²SCAN single point with band energies, 3 runs (5 atoms): from 5 s (144 k-points, bands at 23 k-points) to 10 s (144 k-points, bands at 94 k-points) on 4 vCPUs (AMD EPYC), summing to 21 s.", "Our DFT code, HSE06 single point with band energies (5 atoms, 100 k-points, bands at 6 k-points): 66 s on 16 vCPUs (AMD EPYC).", "Our DFT code, r²SCAN DFPT Γ-point phonons, permittivity and Born charges with their ground state (5 atoms, 338 k-points, 3,136-point k-mesh for the density and further k-points of its own for the field's response): 84 s on 16 vCPUs (AMD EPYC).", "pydefect, finite-size charge corrections, 41 runs: 2 to 3 s each on 4 vCPUs, summing to 99 s.", "Its runs, timed or not, include those on the perfect crystal, and the semilocal search for the defect's structures."]}}